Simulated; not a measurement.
{"formula": "YFeSn2", "space_group": "P-1", "property": "Mössbauer parameters", "of": {"nucleus": "119Sn"}, "method": {"name": "r²SCAN", "program": "dft", "known_error": "In our tests its isomer shifts missed 27 measured ones by 0.12 mm/s on average, and its splittings were typically a quarter off, and too large for tin(II)."}, "notes": ["The parameters are for atoms at rest. Velocities are for the γ ray of 23.87 keV. The splitting has the sign of eQVzz, for the excited level's tabulated quadrupole moment Q of −132 mb (Stone, IAEA, INDC(NDS)-0833, 2021). A site's number counts its element's sites in the structure's order.", "The hyperfine field rests on the calculated magnetic order, leaves out its orbital and dipolar parts, and isn't given as a value. At Sb in Pd₂MnSb it was 15% too large (Phys. Rev. C 13, OSTI 7362589).", "The isomer shift is against CaSnO₃ or SnO₂, from the density at the nucleus by a straight line that is fitted to the measured shifts of 27 sites. How well it ranks similar crystals hasn't been tested.", "Spin–orbit coupling is left out, which can move the gradients at and beside Sn. In our tests it moved some heavy elements' by next to nothing, and Bi's in Bi₂Se₃ by over half.", "The gradients are those of the magnetic state, whose order, uneven filling of the orbitals or slight distortion can give a site a gradient or an asymmetry that the structure's symmetry forbids.", "The remaining notes are on the crystal's structure and ground state.", "r²SCAN puts the magnetic metals Cr, Fe and Co too low in energy beside many of their compounds, so one that has been made can seem unstable, most of all where that element is among its competing phases.", "r²SCAN can give a metal moments that are too large, or that the real one lacks, and can choose the wrong order."], "structure": {"cell": {"a": 4.399, "b": 4.544, "c": 9.437, "alpha": 82.76, "beta": 89.94, "gamma": 89.35}, "sites": [["Y", "2i", 0.247, 0.2077, 0.2607], ["Fe", "2i", 0.2281, 0.3283, 0.8475], ["Sn", "2i", 0.2466, 0.3375, 0.5811], ["Sn", "2i", 0.26, 0.7682, 0.9991]], "relaxed_in": "r²SCAN", "starting_structure": "a guess, made by putting other elements into a known structure and scaling its cell"}, "values": {"sites": {"Sn1": {"isomer_shift_mm_per_s": 2.01, "quadrupole_splitting_mm_per_s": 2.08, "Vzz_1e21_V_per_m2": -25.0, "asymmetry": 0.12, "Vzz_axis": "at 15° to its shortest bond (to Fe)", "contact_hyperfine_field_T": null}, "Sn2": {"isomer_shift_mm_per_s": 1.75, "quadrupole_splitting_mm_per_s": 1.14, "Vzz_1e21_V_per_m2": -13.5, "asymmetry": 0.35, "Vzz_axis": "at 52° to its shortest bond (to Fe)", "contact_hyperfine_field_T": null}}, "mean_isomer_shift_mm_per_s": 1.88}, "ground_state": {"method": "r²SCAN", "program": "dft", "energy_above_hull_meV_per_atom": 227, "magnetic_order": "antiferromagnetic"}, "notes_on_the_results": {"notes": ["At Sn1 the calculation gives a contact hyperfine field of size 8.4 T.", "At Sn2 the calculation gives a contact hyperfine field of size 1.6 T.", "By Löwdin's projections, Sn1's valence shell holds 1.45 s and 2.95 p electrons, of which the p orbital along the axis of Vzz holds 1.15 electrons, and the two across it 0.90 each on average; Sn2's valence shell holds 1.39 s and 3.08 p electrons, of which the p orbital along the axis of Vzz holds 1.18 electrons, and the two across it 0.95 each on average. These counts move charge from anions to cations, so they compare only between sites with like neighbours, and to about 0.03 electron. In our tests such counts followed large changes of a gradient, but not always those of about 10%. In a few test crystals an s electron was worth about +3.6 mm/s of shift, and a p electron −0.4.", "The remaining notes are on the crystal's structure and ground state.", "The crystal's relaxation began in space group Cmcm with 8 atoms in the primitive cell, and didn't keep that symmetry."]}, "run_times": {"this_property": ["r²SCAN single point with electric field gradients, 2 runs (16 atoms, spin-polarised): 80 s (280 k-points) and 2.3 min (540 k-points) on 16 vCPUs (AMD EPYC).", "r²SCAN single point (16 atoms, 280 k-points, spin-polarised): 1.8 min on 16 vCPUs (AMD EPYC).", "Together these used 87 vCPU-minutes."]}}